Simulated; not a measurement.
{"film": "amorphous In–Ga–Zn oxide (In:Ga:Zn = 1:3:6)", "defect": "none", "method": "Plane-wave PAW DFT in VASP 6.6.1, with the potentials In_d, Ga_d_GW, Zn, O and H, at 450 eV, in a periodic amorphous cell of about 72 metal atoms, made self-consistent at the one k-point (¼, ¼, ¼). Each run begins with a rough one in PBEsol, which in a charged cell gives a BRMIX warning, as it starts from neutral atoms. Every run is a single point at a structure that r²SCAN relaxed in our DFT code, in a cell that a learned potential had quenched. r²SCAN and LAK are meta-GGAs, and HSE06 is a screened hybrid. A quadrupole coupling, as NMR sees it, is C_Q = eQV_zz/h, where V_zz is the largest principal value in size of the electric field gradient at the nucleus, with the atoms at rest and no spin. η is that tensor's asymmetry, from 0 to 1, and near 1 the sign of C_Q means little. Q is 2.85783 for ²H, −25.58 for ¹⁷O, 772 for ¹¹⁵In, 107 for ⁷¹Ga and 122 for ⁶⁷Zn, in mb (Pyykkö, Mol. Phys. 116, 1328, 2018), the last good to 8%. The cores are frozen, so their polarisation is left out. Semicore r²SCAN frees the s and p shells under the metals' d shells, with their _sv_GW potentials at 520 eV. In, Ga and Zn count as bonded to O within 2.65, 2.35 and 2.5 Å, and to H within 2.45, 2.2 and 2.25, and H to O within 1.3.", "film's_making": "The film is modelled by 8 cubic, periodic and stoichiometric cells of 154 atoms, with no surface and no hydrogen of their own. A learned potential cooled each from a melt, at 10 K/ps from 1,900 to 700 K, at no pressure. r²SCAN relaxed the cells to zero pressure, though a cube keeps a shear stress of about 1 GPa, and aged them: it put a vacancy (neutral, and +2) or a proton at each O, or a hydride beside each metal atom, relaxed, undid that and relaxed again, and kept any form that was over 0.04 eV lower with no O–O or metal–metal bond. A wider search can still find lower ones. A sputtered or ALD film isn't made so, and its structure may differ.", "known_errors": "Against PySCF's r²SCAN with all electrons in 11 small molecules, the gradients at In, Ga and Zn were on average 10 to 12% too small with the usual potentials, and 2 to 4% with semicore ones, which free the next s and p shells. With either they were about 4% too small at O, and 3% too large at H. In four cells of amorphous InGaZnO₄, semicore potentials raised In's by 10%, Ga's by 9% and Zn's by 4%. No value here is corrected for that. In five defects' cells with the usual potentials, a cutoff of 600 eV or four k-points moved an element's in r²SCAN by under 1% on average. No larger cell was tried, and no second code has repeated a film.", "lab_check": "Against seven measured couplings of Zn, Ga and O in crystalline oxides and hydroxides, r²SCAN's median miss was 20%, which misses our bar of 15%, LAK's 20% and HSE06's 18%. r²SCAN's were 20 to 26% too small at three Ga, 43% at the one Zn, and up to 17% too large at three O. With semicore potentials, which we tried afterwards, its median miss was 18%. We found none at In or H, or in a film.", "series": "Quadrupole couplings: perfect cells of amorphous In–Ga–Zn oxide (In:Ga:Zn = 1:3:6)", "cell": {"name": "cell 6", "atoms": "In7 Ga21 Zn42 O84", "side_Å": 12.43, "film's_density_g/cm³": 5.44}, "¹¹⁵In": {"columns": "the atom (and its neighbours), its shortest and longest bonds in Å, C_Q in MHz in r²SCAN, LAK, HSE06 and semicore r²SCAN, and η in r²SCAN", "rows": ["0 (5 O) 2.10 2.17 150 148 157 163 0.72", "1 (6 O) 2.11 2.37 187 185 199 190 0.85", "2 (6 O) 2.11 2.32 -161 -159 -169 -171 0.96", "3 (5 O) 2.08 2.36 285 281 302 297 0.33", "4 (6 O) 2.08 2.41 -125 -124 -132 -123 0.86", "5 (5 O) 2.05 2.24 -150 -150 -160 -164 0.28", "6 (5 O) 2.12 2.23 190 189 202 227 0.28"], "mean_size_of_C_Q_MHz": {"all": {"r²SCAN": 178, "LAK": 177, "HSE06": 189, "semicore r²SCAN": 191}, "the 4 with 5 O": {"r²SCAN": 194, "LAK": 192, "HSE06": 205, "semicore r²SCAN": 213}, "the 3 with 6 O": {"r²SCAN": 157, "LAK": 156, "HSE06": 167, "semicore r²SCAN": 161}}}, "⁷¹Ga": {"columns": "the atom (and its neighbours), its shortest and longest bonds in Å, C_Q in MHz in r²SCAN, LAK, HSE06 and semicore r²SCAN, and η in r²SCAN", "rows": ["7 (4 O) 1.82 1.91 18.3 18.6 19.1 19.7 0.81", "8 (5 O) 1.90 1.98 7.5 7.5 7.5 8.3 0.49", "9 (4 O) 1.80 1.87 18.9 18.7 19.5 20.4 0.56", "10 (4 O) 1.81 1.89 17.6 17.6 18.4 19.5 0.14", "11 (4 O) 1.81 1.94 18.6 18.7 19.5 20.2 0.50", "12 (4 O) 1.83 1.93 14.1 14.3 14.8 15.2 0.63", "13 (4 O) 1.85 1.92 21.9 21.9 22.6 23.8 0.61", "14 (4 O) 1.79 1.89 16.4 16.5 17.1 18.5 0.77", "15 (4 O) 1.78 1.95 -29.7 -29.8 -31.2 -32.6 0.73", "16 (4 O) 1.82 1.90 -10.8 -10.7 -11.2 -11.6 0.92", "17 (4 O) 1.80 1.93 -21.2 -21.2 -22.2 -23.2 0.56", "18 (5 O) 1.82 2.07 -22.4 -22.6 -23.3 -24.4 0.26", "19 (4 O) 1.77 1.88 -16.2 -16.2 -17.2 -17.7 0.91", "20 (4 O) 1.85 1.91 27.9 27.9 28.6 30.4 0.37", "21 (4 O) 1.82 1.86 14.4 14.4 14.9 15.4 0.22", "22 (4 O) 1.80 1.94 24.4 24.6 25.6 26.5 0.95", "23 (4 O) 1.81 1.87 24.3 24.2 25.0 26.6 0.52", "24 (4 O) 1.82 1.96 18.9 18.9 19.9 20.3 0.37", "25 (4 O) 1.84 1.88 13.9 14.0 14.6 15.3 0.95", "26 (4 O) 1.77 1.89 -19.4 -19.4 -20.4 -21.2 0.47", "27 (4 O) 1.82 1.87 10.3 10.3 10.5 10.9 0.38"], "mean_size_of_C_Q_MHz": {"all": {"r²SCAN": 18.4, "LAK": 18.5, "HSE06": 19.2, "semicore r²SCAN": 20.1}, "the 19 with 4 O": {"r²SCAN": 18.8, "LAK": 18.8, "HSE06": 19.6, "semicore r²SCAN": 20.5}}}, "⁶⁷Zn": {"columns": "the atom (and its neighbours), its shortest and longest bonds in Å, C_Q in MHz in r²SCAN, LAK, HSE06 and semicore r²SCAN, and η in r²SCAN", "rows": ["28 (4 O) 1.89 2.03 20.2 20.5 20.7 21.3 0.80", "29 (4 O) 1.93 2.07 17.9 18.2 18.7 -18.4 0.97", "30 (4 O) 1.92 2.18 24.2 24.8 24.7 25.0 0.19", "31 (4 O) 1.91 2.00 -11.8 -11.9 -12.3 11.6 0.92", "32 (4 O) 1.95 2.01 -10.0 -10.3 -10.6 -10.1 0.62", "33 (4 O) 1.89 2.06 30.4 31.0 30.7 32.1 0.63", "34 (4 O) 1.98 2.01 34.6 35.3 34.9 35.6 0.22", "35 (4 O) 1.91 2.08 -22.9 -23.1 -24.0 -23.7 0.78", "36 (4 O) 1.92 2.00 -13.5 -13.8 -14.1 -14.1 0.05", "37 (4 O) 1.85 2.11 -27.3 -27.5 -28.5 -27.4 0.90", "38 (6 O) 2.08 2.46 -14.4 -14.8 -14.8 -14.1 0.40", "39 (4 O) 1.94 2.06 26.4 26.9 26.8 27.9 0.47", "40 (5 O) 1.93 2.41 18.0 18.5 18.4 18.7 0.71", "41 (4 O) 1.91 2.50 36.2 36.9 37.0 37.6 0.24", "42 (5 O) 1.92 2.33 -17.8 -18.1 -18.7 -18.5 0.66", "43 (4 O) 1.94 2.04 17.7 18.1 18.2 18.3 0.59", "44 (4 O) 1.92 2.04 27.6 28.0 27.9 29.2 0.53", "45 (4 O) 1.92 2.00 -15.9 -16.2 -16.6 -16.3 0.53", "46 (4 O) 1.90 2.01 19.4 19.7 19.8 19.4 0.24", "47 (4 O) 1.94 1.95 14.7 14.9 14.8 15.9 0.43", "48 (4 O) 1.96 2.09 47.2 48.4 47.3 50.3 0.31", "49 (4 O) 1.93 2.02 15.4 15.6 15.7 16.0 0.93", "50 (4 O) 1.93 1.98 -15.6 -15.9 -16.5 -16.3 0.49", "51 (4 O) 1.94 2.09 21.3 21.8 21.6 21.8 0.66", "52 (4 O) 1.90 2.13 -24.8 -25.0 -25.9 -26.2 0.88", "53 (4 O) 1.90 2.07 -22.3 -22.4 -23.1 -23.6 0.67", "54 (4 O) 1.96 2.07 16.7 17.0 -17.1 18.2 0.98", "55 (4 O) 1.94 2.04 -8.9 -9.0 -9.1 -9.4 0.72", "56 (4 O) 1.92 2.08 -24.0 -24.3 -25.5 -25.1 0.38", "57 (4 O) 1.96 2.02 22.9 23.4 23.2 24.2 0.48", "58 (4 O) 1.96 1.99 23.3 23.6 23.3 24.7 0.42", "59 (4 O) 1.88 2.10 -25.2 -25.4 -26.4 -26.0 0.85", "60 (5 O) 2.04 2.25 28.2 29.1 28.4 29.5 0.08", "61 (4 O) 1.96 2.04 20.0 20.4 20.3 20.1 0.53", "62 (4 O) 1.91 2.07 30.6 31.0 30.9 31.7 0.47", "63 (4 O) 1.93 2.04 17.4 17.8 17.8 17.7 0.42", "64 (4 O) 1.93 2.03 26.5 26.9 26.8 27.5 0.56", "65 (4 O) 1.94 2.10 -14.6 -14.9 -15.0 -15.9 0.94", "66 (5 O) 1.96 2.28 15.6 16.0 16.0 15.4 0.96", "67 (4 O) 1.91 2.01 13.6 13.9 14.1 13.9 0.82", "68 (4 O) 1.95 2.04 19.0 19.3 19.3 19.9 0.49", "69 (4 O) 1.88 2.13 31.5 31.9 32.4 31.8 0.70"], "mean_size_of_C_Q_MHz": {"all": {"r²SCAN": 21.6, "LAK": 21.9, "HSE06": 22.1, "semicore r²SCAN": 22.4}, "the 37 with 4 O": {"r²SCAN": 21.9, "LAK": 22.3, "HSE06": 22.5, "semicore r²SCAN": 22.8}, "the 4 with 5 O": {"r²SCAN": 19.9, "LAK": 20.4, "HSE06": 20.3, "semicore r²SCAN": 20.5}}}, "¹⁷O": {"columns": "the atom (and its neighbours), its shortest and longest bonds in Å, C_Q in MHz in r²SCAN, LAK, HSE06 and semicore r²SCAN, and η in r²SCAN", "rows": ["70 (GaZn2) 1.85 1.97 3.56 3.43 3.63 3.56 0.59", "71 (GaZn3) 1.85 2.08 -4.02 -3.86 -4.16 -4.02 0.20", "72 (GaZn2) 1.81 1.95 4.91 4.55 5.08 4.89 0.45", "73 (Ga2Zn2) 1.87 2.33 -3.04 -2.92 -3.16 -3.06 0.82", "74 (Zn4) 1.93 1.95 -1.26 -1.24 -1.26 -1.25 0.29", "75 (GaZn2) 1.84 1.94 4.95 4.71 5.09 4.94 0.42", "76 (Zn4) 1.95 2.11 3.48 3.33 3.54 3.45 0.30", "77 (InGaZn) 1.83 2.17 4.78 4.41 5.01 4.77 0.85", "78 (GaZn3) 1.86 2.08 -3.12 -2.99 -3.27 -3.13 0.68", "79 (In2GaZn) 2.04 2.24 2.53 2.38 2.61 2.51 0.28", "80 (InGaZn2) 1.86 2.27 1.66 1.59 1.74 1.65 0.54", "81 (GaZn2) 1.83 2.02 4.99 4.70 5.15 4.98 0.74", "82 (GaZn2) 1.83 1.96 3.37 3.13 3.52 3.38 0.64", "83 (Ga2Zn) 1.83 2.07 5.83 5.46 6.04 5.83 0.32", "84 (InGaZn) 1.82 2.21 3.63 3.40 3.76 3.62 0.37", "85 (Ga2Zn) 1.84 1.96 5.35 4.98 5.56 5.35 0.74", "86 (GaZn2) 1.85 1.92 5.36 5.08 5.50 5.36 0.22", "87 (InGa2) 1.82 2.12 4.89 4.60 5.08 4.90 0.46", "88 (Zn4) 1.93 2.20 -1.23 1.13 -1.31 -1.23 0.94", "89 (InZn3) 1.92 2.10 2.80 2.68 2.91 2.78 0.89", "90 (In2Zn2) 2.00 2.32 -2.83 -2.68 -3.06 -2.84 0.81", "91 (InGaZn) 1.81 2.11 4.50 4.15 4.72 4.50 0.77", "92 (GaZn2) 1.79 1.94 -4.17 -3.92 -4.35 -4.17 0.89", "93 (In2Zn2) 1.97 2.37 -1.68 -1.55 -1.82 -1.68 0.56", "94 (InGa2Zn) 1.87 2.28 -1.69 -1.59 -1.82 -1.70 0.83", "95 (Zn4) 1.93 2.00 -2.69 -2.67 -2.74 -2.67 0.85", "96 (In3Zn) 2.12 2.41 4.03 3.75 4.28 4.04 0.90", "97 (Ga2Zn) 1.84 2.04 4.72 4.39 4.87 4.71 0.44", "98 (GaZn2) 1.81 1.94 4.04 3.71 4.22 4.04 0.36", "99 (GaZn2) 1.85 1.91 -3.16 -2.98 -3.32 -3.19 0.73", "100 (In2Zn2) 1.95 2.27 -2.51 -2.32 -2.72 -2.51 0.35", "101 (In2Zn2) 2.03 2.16 3.18 3.00 3.38 3.15 0.98", "102 (In2Zn2) 2.08 2.14 3.38 3.10 3.58 3.37 0.51", "103 (Ga2Zn2) 1.87 2.13 4.50 4.40 4.56 4.51 0.65", "104 (InGaZn2) 1.86 2.17 1.44 1.47 1.37 1.43 0.70", "105 (Ga2Zn) 1.89 1.94 5.49 5.24 5.65 5.49 0.35", "106 (GaZn2) 1.78 2.31 4.36 4.12 4.52 4.37 0.96", "107 (InGaZn2) 1.92 2.25 -2.42 2.30 -2.54 -2.39 0.98", "108 (Zn4) 1.93 2.04 0.88 0.80 0.93 0.88 0.42", "109 (GaZn2) 1.84 1.97 5.19 4.75 5.41 5.20 0.21", "110 (Zn4) 1.95 2.06 2.56 2.54 2.56 2.55 0.73", "111 (Ga2Zn) 1.82 1.89 4.59 4.30 4.76 4.60 0.51", "112 (GaZn3) 1.96 2.06 3.28 3.14 3.38 3.28 0.54", "113 (GaZn3) 1.86 2.03 2.94 2.76 3.06 2.94 0.69", "114 (Ga2Zn) 1.82 1.95 4.03 3.71 4.26 4.04 0.40", "115 (Ga2Zn2) 1.89 2.18 -1.68 -1.62 -1.79 -1.69 0.47", "116 (GaZn2) 1.82 1.93 4.88 4.61 5.00 4.86 0.24", "117 (Zn4) 1.96 1.99 -1.71 -1.74 1.75 1.70 1.00", "118 (GaZn2) 1.81 1.98 4.21 3.87 4.38 4.22 0.85", "119 (Zn4) 1.93 2.04 2.02 1.90 2.08 2.00 0.87", "120 (GaZn2) 1.90 2.01 5.01 4.83 5.09 5.01 0.61", "121 (GaZn2) 1.80 1.92 5.16 4.81 5.34 5.16 0.69", "122 (InGaZn) 1.77 2.18 4.77 4.42 5.00 4.79 0.84", "123 (GaZn3) 1.82 2.04 -3.09 -3.00 -3.21 -3.11 0.55", "124 (GaZn2) 1.82 1.97 -4.59 -4.31 -4.79 -4.60 0.90", "125 (GaZn2) 1.80 1.95 -2.94 -2.73 -3.10 -2.95 0.51", "126 (GaZn2) 1.85 1.92 5.55 5.19 5.68 5.52 0.46", "127 (In2Zn2) 2.03 2.12 2.65 2.54 2.75 2.64 0.28", "128 (GaZn3) 1.89 2.46 -4.34 -4.19 -4.45 -4.34 0.83", "129 (GaZn2) 1.80 2.00 4.22 4.00 4.34 4.20 0.63", "130 (GaZn2) 1.85 1.97 4.37 4.10 4.52 4.36 0.20", "131 (GaZn3) 1.91 2.10 -2.42 -2.40 -2.51 -2.44 0.93", "132 (InGaZn) 1.85 2.24 5.56 5.30 5.72 5.56 0.12", "133 (Zn4) 1.94 2.03 -3.07 -2.96 -3.13 -3.06 0.52", "134 (InGaZn) 1.85 2.05 5.23 4.93 5.39 5.21 0.66", "135 (In2Zn2) 1.97 2.12 -2.77 -2.72 -2.85 -2.76 0.65", "136 (Ga2Zn2) 1.88 2.13 -4.02 -3.76 -4.22 -4.03 0.27", "137 (Ga2Zn2) 1.88 2.28 -2.68 -2.54 -2.82 -2.70 0.54", "138 (Ga3) 1.84 1.93 4.91 4.66 5.05 4.92 0.07", "139 (Ga2Zn2) 1.89 2.50 -2.65 -2.54 -2.78 -2.67 0.64", "140 (GaZn3) 1.86 2.07 -2.20 -2.01 -2.35 -2.21 0.88", "141 (GaZn2) 1.77 1.93 4.54 4.21 4.74 4.54 0.74", "142 (GaZn3) 1.82 2.07 -2.03 -1.95 -2.14 -2.06 0.98", "143 (Ga2Zn) 1.82 1.97 4.26 3.97 4.43 4.26 0.72", "144 (InGa2Zn) 1.84 2.19 2.78 2.64 2.89 2.78 0.72", "145 (InGa2) 1.84 2.14 5.19 4.84 5.43 5.20 0.29", "146 (InZn3) 1.95 2.09 -2.87 -2.70 -3.02 -2.85 0.45", "147 (InGa2Zn) 1.88 2.23 -1.62 -1.55 -1.67 -1.63 0.39", "148 (GaZn3) 1.94 2.10 5.78 5.41 6.01 5.76 0.50", "149 (GaZn3) 1.83 2.41 2.87 2.72 2.98 2.88 0.74", "150 (Ga2Zn) 1.83 1.96 5.12 4.76 5.31 5.12 0.51", "151 (InGaZn2) 1.99 2.11 2.56 2.48 2.58 2.54 0.23", "152 (InGaZn2) 1.89 2.36 3.42 3.14 3.56 3.42 0.64", "153 (InGaZn2) 1.86 2.21 1.53 1.44 1.54 1.52 0.47"], "mean_size_of_C_Q_MHz": {"all": {"r²SCAN": 3.57, "LAK": 3.37, "HSE06": 3.71, "semicore r²SCAN": 3.57}, "the 38 with 3 metals": {"r²SCAN": 4.64, "LAK": 4.35, "HSE06": 4.81, "semicore r²SCAN": 4.64}, "the 46 with 4 metals": {"r²SCAN": 2.69, "LAK": 2.57, "HSE06": 2.8, "semicore r²SCAN": 2.69}}}, "run_times": ["r²SCAN ground state, with core levels and field gradients, in VASP (154 atoms): 434 s on 16 vCPUs (Intel Xeon).", "LAK ground state, with core levels and field gradients, in VASP (154 atoms): 616 s on 16 vCPUs (AMD EPYC).", "HSE06 ground state, with core levels and field gradients, in VASP (154 atoms): 2,667 s on 16 vCPUs (AMD EPYC).", "semicore r²SCAN ground state, with core levels and field gradients, in VASP (154 atoms): 2,005 s on 16 vCPUs (Intel Xeon)."]}